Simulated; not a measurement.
{"formula": "BaMn2As2", "space_group": "I4/mmm", "property": "phonon spectrum", "method": {"name": "harmonic phonons by finite displacements in r²SCAN", "program": "The DFT code for the forces and phonopy 4.13 for the interpolation, with our own scripts for the force constants and sums", "known_error": "In our tests of r²SCAN on magnetic insulators, mostly with a U, the highest optical frequency at Γ, without any longitudinal shift, was typically 1% from the measured one and at worst 35% (17 crystals), and the entropy, which lacks the spins' part, up to 22% too low (4)."}, "notes": ["The force constants are from frozen waves at 10 distinct wavevectors, on a superlattice that is at least 11 Å across.", "The LO–TO splitting is from Born charges and ε∞ found by perturbation theory with PBEsol+U, on the crystal as relaxed in PBEsol+U, with a U of 3.9 eV on Mn, so the longitudinal modes and the highest frequency are less sure than the rest.", "The optical frequencies at Γ are without the shift of the longitudinal modes.", "The sums over the modes are given whether or not the crystal survives to each temperature, and leave out anharmonicity, thermal expansion and the spins' part.", "An instability between the calculated wavevectors could be missed, as could a weak one to a uniform strain.", "The Debye temperature is that of a Debye spectrum with the same mean frequency, and can lie far from the usual one, which rests on the sound waves.", "The dispersion's lines are in the reciprocal axes of the conventional cell, and run from Γ up to the wave that doubles the primitive cell. A point with * is interpolated, which is least sure for the lowest branches, and can make a real mode imaginary. At ζ = 0 the longitudinal modes have their shift for that direction.", "Wavevectors q are in the reciprocal axes of the conventional cell.", "The remaining notes are on the crystal's structure and ground state.", "r²SCAN can choose the wrong magnetic order, or give one to a crystal that really has none."], "caution": "The crystal's structure or ground state is in some doubt; see the notes after the results.", "structure": {"cell": {"a": 4.162, "c": 13.491}, "sites": [["Ba", "2a", 0, 0, 0], ["Mn", "4d", 0, 0.5, 0.25], ["As", "4e", 0, 0, 0.3593]], "relaxed_in": "r²SCAN", "starting_structure": "a calculated one from the Materials Project"}, "values": {"has_imaginary_modes": false, "highest_frequency_cm-1": 248, "optical_frequencies_at_gamma_cm-1": [67, 67, 92, 114, 114, 162, 179, 212, 212, 221, 221, 239], "highest_longitudinal_frequency_at_gamma_cm-1": 246, "frequencies_at_zone_boundary_cm-1": {"q = (0, 0, 1)": [42, 42, 50, 50, 85, 89, 114, 114, 164, 172, 212, 212, 221, 221, 248], "q = (1/2, 0, 1/2)": [47, 63, 78, 88, 91, 94, 106, 156, 158, 192, 193, 215, 215, 225, 231], "q = (1/2, 1/2, 0)": [60, 86, 86, 94, 95, 113, 126, 158, 159, 167, 168, 207, 208, 238, 246]}, "dispersion_cm-1": {"(ζ, 0, 0)": {"ζ = 0": [0, 0, 0, 67, 85, 92, 113, 113, 162, 179, 212, 221, 221, 239, 240], "ζ = 1/4*": [40, 40, 71, 76, 83, 91, 109, 133, 167, 175, 212, 213, 219, 234, 235], "ζ = 1/2": [47, 63, 80, 82, 91, 94, 109, 155, 159, 192, 194, 215, 215, 225, 231], "ζ = 3/4*": [48, 63, 63, 64, 86, 94, 111, 138, 165, 168, 212, 214, 219, 219, 242], "ζ = 1": [42, 42, 50, 50, 85, 89, 114, 114, 164, 172, 212, 212, 221, 221, 248]}, "(ζ, ζ, 0)": {"ζ = 0": [0, 0, 0, 67, 85, 92, 113, 113, 162, 179, 212, 221, 221, 239, 240], "ζ = 1/8*": [26, 37, 53, 72, 86, 87, 118, 121, 163, 176, 210, 215, 221, 238, 239], "ζ = 1/4": [51, 66, 77, 77, 82, 107, 123, 136, 166, 170, 200, 206, 215, 237, 238], "ζ = 3/8*": [61, 82, 82, 83, 91, 120, 124, 150, 162, 167, 181, 206, 209, 238, 242], "ζ = 1/2": [60, 86, 86, 94, 95, 113, 126, 158, 159, 167, 168, 207, 208, 238, 246]}, "(0, 0, ζ)": {"ζ = 0": [0, 0, 0, 67, 67, 113, 113, 121, 162, 179, 212, 212, 221, 221, 246], "ζ = 1/4*": [12, 12, 23, 66, 66, 114, 114, 120, 162, 178, 212, 212, 221, 221, 246], "ζ = 1/2": [24, 24, 46, 62, 62, 114, 114, 114, 163, 175, 212, 212, 221, 221, 246], "ζ = 3/4*": [35, 35, 56, 56, 67, 103, 114, 114, 164, 173, 212, 212, 221, 221, 247], "ζ = 1": [42, 42, 50, 50, 85, 89, 114, 114, 164, 172, 212, 212, 221, 221, 248]}}, "density_of_states": {"bin_width_cm-1": 20, "percent_of_modes": [0, 1, 6, 14, 15, 8, 5, 6, 11, 4, 16, 10, 4]}, "mean_frequency_cm-1": 143, "mean_frequency_by_element_cm-1": {"Ba": 71, "Mn": 172, "As": 150}, "debye_temperature_of_the_mean_frequency_K": 274, "widest_gap_cm-1": 0, "zero_point_energy_meV_per_atom": 26.6, "vibrational_free_energy_meV_per_atom": {"50 K": 26, "100 K": 21, "200 K": -2, "298 K": -36, "600 K": -184, "1000 K": -439}, "vibrational_entropy_J_per_K_mol_atoms": {"50 K": 5.1, "100 K": 14.4, "200 K": 28.5, "298 K": 37.8, "600 K": 54.8, "1000 K": 67.4}, "isochoric_heat_capacity_J_per_K_mol_atoms": {"50 K": 9.2, "100 K": 17.5, "200 K": 22.5, "298 K": 23.8, "600 K": 24.7, "1000 K": 24.8}, "isochoric_specific_heat_at_298_K_J_per_g_K": 0.3, "mean_on_site_force_constant_N_per_m": {"Ba": 44, "Mn": 107, "As": 113}, "rms_displacement_along_one_axis_at_298_K_Å": {"Ba": 0.116, "Mn": 0.096, "As": 0.094}, "rms_displacement_along_one_axis_at_0_K_Å": {"Ba": 0.043, "Mn": 0.046, "As": 0.043}, "rms_displacement_by_axis_at_298_K_Å": {"Ba": {"c": 0.121, "perpendicular to c": 0.114}, "Mn": {"c": 0.106, "perpendicular to c": 0.091}, "As": {"c": 0.096, "perpendicular to c": 0.093}}}, "measured": ["The measured heat capacity is about 26 J/(K·mol of atoms), at 300 K, by calorimetry (Singh et al., arXiv:0901.3370, 2009).", "A measured heat capacity is at constant pressure, and so tends to lie above one at constant volume. It also includes any share of the spins and of the conduction electrons.", "Measured: Debye temperature 246 K (tetragonal ThCr2Si2-type, calorimetric, low-temperature heat capacity).", "Measured: heat capacity 130 J/(mol K), or 26 J/(K·mol of atoms) (tetragonal ThCr2Si2-type, 300 K, PPMS calorimetry).", "Measured: heat capacity 130 J/(mol K) (tetragonal ThCr2Si2-type, 300 K, PPMS calorimetry).", "Measured: highest zone-centre phonon 230 cm⁻¹ (tetragonal ThCr2Si2-type, single crystal, 300 K, infrared reflectivity)."], "ground_state": {"method": "r²SCAN", "program": "dft", "energy_above_hull_meV_per_atom": 0, "magnetic_order": "antiferromagnetic"}, "notes_on_the_results": {"notes": ["The zone's boundary is listed only where a wave doubles the cell. The softest mode there has 55% of its kinetic energy on As and 45% on Mn, and moves the atoms mostly perpendicular to c.", "The spectrum has no gap wider than 6 cm⁻¹.", "The forces are those of its calculated antiferromagnetic order at 0 K.", "The remaining notes are on the crystal's structure and ground state.", "Without a U, the gap in r²SCAN of a compound with moments on an open d shell can be several times too narrow."]}, "run_times": {"this_property": ["r²SCAN single point (5 atoms, 512 k-points, spin-polarised): 42 s on 4 vCPUs (AMD EPYC).", "r²SCAN single point, 8 runs (spin-polarised): from 24 s (5 atoms, 512 k-points) to 51 s (10 atoms, 256 k-points) on 16 vCPUs (AMD EPYC), summing to 4.7 min.", "r²SCAN single point, 27 runs (spin-polarised): from 35 s (10 atoms, 256 k-points) to 2.3 min (20 atoms, 128 k-points) on 16 vCPUs (AMD EPYC), summing to 38 min.", "PBEsol+U single point, 5 runs (5 atoms, spin-polarised): from 6 s (75 k-points, light settings) to 14 s (512 k-points) on 4 vCPUs (AMD EPYC), summing to 45 s.", "PBEsol+U relaxation (5 atoms, 147 k-points, spin-polarised, 5 steps): 15 s on 4 vCPUs (AMD EPYC).", "PBEsol+U search for the lowest filling of the orbitals (5 atoms, 32 k-points, spin-polarised, light settings): 3 s on 4 vCPUs (AMD EPYC).", "PBEsol+U single point with band energies, 2 runs (5 atoms, 400 k-points, spin-polarised): 10 s (bands at 9 k-points) and 21 s (bands at 112 k-points) on 4 vCPUs (AMD EPYC).", "PBEsol+U DFPT permittivity and Born charges with their ground state (5 atoms, 400 k-points, 800-point k-mesh for the field's response in a reduced basis, 1,536-point k-mesh for the sum of the electric susceptibility, spin-polarised): 2.8 min on 16 vCPUs (AMD EPYC).", "phonopy, phonon spectrum and thermal properties from given force constants (5 atoms): 2 s on 4 vCPUs (AMD EPYC).", "phonopy, phonon density of states from given force constants (5 atoms): 2 s on 4 vCPUs (AMD EPYC).", "phonopy, phonon dispersion from given force constants (5 atoms): 2 s on 4 vCPUs (AMD EPYC).", "Together these used 12 vCPU-hours."]}}